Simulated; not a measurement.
{"formula": "Zn2Sn2As3N", "space_group": "C2", "property": "point defect", "of": {"defect": "Sn on Zn's site"}, "method": {"name": "r²SCAN supercell at one k-point, searched from several starting structures in PBEsol, corrected for its size, and set against HSE06's band edges", "program": "VASP 6.6.1, with our DFT code for the band edges and the permittivity, and pydefect 0.10.1 for the correction", "known_error": "This sort of defect wasn't checked systematically, but donors' levels deeper than 0.1 eV were 0.4 eV from measured ones on average, and anion vacancies' 0.6 eV; formation energies were 0.5 eV off for Schottky and Frenkel pairs, nearly all in halides, and a like calculation of neutral oxygen vacancies was 0.8 eV off; those tests had no host whose gap r²SCAN closes."}, "notes": ["Charges from +2 to 0 were calculated, in a supercell of 48 atoms whose images lie 10.5 Å apart. There, at one mean-value k-point, away from Γ, VASP relaxed eleven defect structures with PBEsol, and then, with r²SCAN, the best at each charge that the defect held. A relaxation stops, often at its first step in the second functional, once it is predicted to gain under 4 meV more in the first or 8 meV in the second, and that gain is counted. One that runs out of steps may have up to 50 meV left. The size correction (after Kumagai and Oba) uses a static permittivity of 16 to 21 by axis, from our DFT code's perturbation theory with r²SCAN. That functional gives this crystal next to no gap, so the permittivity is a rough one, from a coarse k-mesh that avoids the points of high symmetry.", "The values leave out spin–orbit coupling."], "caution": "Some of these results are doubtful; see the notes after them.", "values": {"host_band_gap_eV": 0.28, "stable_charges": [2, 1, 0], "further_charges_may_be_stable": true, "transition_levels": [{"charges": "+2/+1", "above_valence_band_eV": 0.27, "below_conduction_band_eV": 0.01, "kind": "shallow donor"}, {"charges": "+1/0", "above_valence_band_eV": 0.28, "below_conduction_band_eV": 0.0, "kind": "shallow donor"}], "formation_energy_with_fermi_level_at_valence_band_top_eV": {"+2": 0.19, "+1": 0.46, "0": 0.73}, "formation_energy_with_fermi_level_in_mid_gap_eV": 0.47, "growth_for_these_energies": {"chemical_potentials_from_elements_at_0_K_eV": {"Sn": 0.0, "Zn": -0.03}, "in_equilibrium_with": ["the phases into which the crystal would decompose, in its place", "elemental Sn", "solid ZnSnAs₂ from the Materials Project", "solid ZnSnN₂ from the Materials Project", "solid Zn₃As₂ from the Materials Project"]}}, "structure": {"cell": {"a": 12.356, "b": 5.621, "c": 5.576, "beta": 116.45}, "sites": [["Zn", "4c", 0.1066, 0, 0.8103], ["Sn", "4c", 0.1169, 0.4271, 0.3949], ["As", "2a", 0, 0.7284, 0], ["As", "4c", 0.2488, 0.7098, 0.7829], ["N", "2b", 0, 0.2142, 0.5]], "relaxed_in": "r²SCAN", "starting_structure": "a calculated one from the Open Quantum Materials Database"}, "ground_state": {"method": "r²SCAN", "program": "our DFT code", "energy_above_hull_meV_per_atom": 92, "magnetic_order": "none"}, "notes_on_the_results": {"notes": ["Aligned by the mean electrostatic potential, HSE06's valence-band top lies 0.20 eV below r²SCAN's, and its conduction-band bottom 0.08 eV above r²SCAN's, whose gap is 0.00 eV with the supercell's settings. Since its bands meet or nearly do, r²SCAN's edges needn't be the same states as HSE06's, so whatever rests on them is rough. Unless it is said below, a deep level stays put while those edges move, so its depth changes by that edge's shift.", "The level (+2/+1) is shallow: no deeper state of its electron was found by a search that began in PBEsol, and a hydrogen-like model with a calculated band mass of 0.072 free-electron masses binds it by roughly 0.012 eV. The level (+1/0) is shallow: no deeper state of its electron was found by a search that began in PBEsol, and a hydrogen-like model with a calculated band mass of 0.072 free-electron masses binds it by under 0.01 eV.", "At a charge of +2, it has 1 N at 2.16 Å and 3 As at 2.60 to 2.64 Å, where Zn had 1 N at 2.04 Å and 3 As at 2.45 to 2.53 Å.", "By these energies the crystal can't form from N₂ at 1000 K and 1 bar (−1.03 eV for N), so, of the growths that its competing phases allow, the one that needs the least of that gas is taken, whether or not it is the best. These energies put the crystal 92 meV per atom above its competing phases of other formulas, so it is taken as level with them, which narrows the chemical potentials' range or fixes them.", "No run was made at a negative charge, since the search stops where PBEsol shows no level of the defect's own for more electrons, so such a state isn't ruled out.", "No growth is in equilibrium with so unstable a crystal. Its own atoms' chemical potentials are on average 0.09 eV higher than those that are used, and one element's may be many times that, which would shift the formation energies, but not the levels.", "With so narrow a gap in r²SCAN the bands are far from parabolic, so the band mass is rough, and so is a shallow level's depth. Only the nearest neighbours are listed, so longer bonds may be left out.", "The remaining notes are on the crystal's structure and ground state.", "The ground state's bands, in r²SCAN, touch or overlap only slightly, and that functional can close a real gap."]}, "run_times": {"this_property": ["Our DFT code, r²SCAN single point (8 atoms, 48 k-points): 9 s on 4 vCPUs (Intel Xeon Platinum 8488C).", "Our DFT code, HSE06 single point with band energies, 3 runs (8 atoms, 5×5×5 k-mesh): from 2.7 min (bands at 2 k-points) to 3.3 min (bands at 5 k-points) on 16 vCPUs (AMD EPYC), summing to 9.0 min.", "Our DFT code, r²SCAN single point with band energies (8 atoms, 135 k-points, bands at 4 k-points): 19 s on 4 vCPUs (Intel Xeon Platinum 8488C).", "Our DFT code, r²SCAN DFPT permittivity and Born charges with their ground state (8 atoms, 48 k-points): 7.2 min on 4 vCPUs (AMD EPYC).", "Our DFT code, r²SCAN DFPT Γ-point phonons with their ground state (8 atoms, 48 k-points): 38 min on 4 vCPUs (Intel Xeon 6975P-C).", "pydefect, finite-size charge corrections, 6 runs: 2 to 3 s each on 4 vCPUs (AMD EPYC), summing to 13 s.", "Its runs, timed or not, include those on the perfect crystal, and any on an element, but not those behind its hull of competing phases."]}}